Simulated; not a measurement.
{"formula": "Rb2S", "space_group": "Fm-3m", "property": "Seebeck coefficient against doping and temperature", "of": {"carriers": "electrons"}, "method": {"name": "Boltzmann equation at a constant relaxation time, on HSE06's bands with spin–orbit coupling, as our own script fitted them to its levels and r²SCAN's", "program": "The DFT code and BoltzTraP2 26.3.1", "known_error": "In our only tests with gaps over 1 eV in r²SCAN, on three oxides and TiCoSb, whose gaps reach 2.2 eV, it fell short of all 14 measured coefficients, typically by a third."}, "notes": ["BoltzTraP2 interpolated the bands from 60 k-points that symmetry leaves distinct, and misses further points near the edges by about 1 meV.", "Each mass is that of one parabolic band with as many electrons and the same conductivity or Seebeck coefficient.", "While one sign of carrier conducts, the coefficient depends on how the relaxation time changes with energy, and not on its length. The second set of values has scattering in proportion to the density of states, which in doped crystals missed measurements by more, nearly always falling short, and sometimes had the wrong sign.", "The highest power factor is sought among the dopings of 10¹⁷ to 10²¹ per cm³ that give the coefficient the carriers' own sign, and leave the Fermi level within 0.5 eV of the gap.", "Doping only moves the Fermi level in the static crystal's bands, which is crude at 10²¹ per cm³. Phonon drag and polarons are left out, and whether the crystal can be so doped or so heated isn't calculated.", "The remaining notes are on the crystal's structure and ground state.", "The gap in r²SCAN+rVV10 is typically 20 to 30% too narrow, by our tests."], "caution": "Some of these results are doubtful; see the notes after them.", "values": {"net_doping_per_cm3": [1e+18, 1e+19, 1e+20, 1e+21], "seebeck_coefficient_microvolt_per_K": {"300 K": [-360, -174, -50, null], "600 K": [-450, -257, -95, null], "900 K": [-504, -308, -132, null]}, "seebeck_coefficient_with_scattering_by_density_of_states_microvolt_per_K": {"300 K": [-312, -135, -30, null], "600 K": [-402, -211, -62, null], "900 K": [-454, -260, -92, null]}, "conductivity_over_relaxation_time_1e18_per_ohm_m_s": {"300 K": [0.078, 0.78, 7.3, null], "600 K": [0.076, 0.76, 7.2, null], "900 K": [0.074, 0.74, 7.1, null]}, "fermi_level_above_the_conduction_band_bottom_eV": {"300 K": [-0.04, 0.03, 0.21, null], "600 K": [-0.14, -0.01, 0.2, null], "900 K": [-0.26, -0.07, 0.18, null]}, "conductivity_mass_in_electron_masses": {"300 K": [0.36, 0.36, 0.38, null], "600 K": [0.37, 0.37, 0.39, null], "900 K": [0.38, 0.38, 0.4, null]}, "seebeck_mass_in_electron_masses": {"300 K": [0.35, 0.36, 0.36, null], "600 K": [0.36, 0.36, 0.36, null], "900 K": [0.36, 0.36, 0.37, null]}, "highest_power_factor_over_relaxation_time_1e10_W_per_m_K2_s": {"300 K": 2.5, "600 K": 6.9, "900 K": 12}, "doping_at_that_power_factor_per_cm3": {"300 K": 2e+19, "600 K": 5e+19, "900 K": 1e+20}, "seebeck_coefficient_at_that_power_factor_microvolt_per_K": {"300 K": -130, "600 K": -136, "900 K": -134}, "gap_of_these_bands_eV": 2.97}, "structure": {"cell": {"a": 7.707}, "sites": [["Rb", "8c", 0.25, 0.25, 0.25], ["S", "4a", 0, 0, 0]], "relaxed_in": "r²SCAN+rVV10", "starting_structure": "a measured one from the Crystallography Open Database"}, "ground_state": {"method": "r²SCAN+rVV10", "program": "dft", "energy_above_hull_meV_per_atom": 0, "magnetic_order": "none"}, "notes_on_the_results": {"notes": ["The bands are r²SCAN's, corrected by a fit to HSE06's own levels at 56 k-points. Near the edges the fit misses a point that is left out of it by about 1 meV, on average.", "The bands have a gap of 2.97 eV, against a gap of 2.41 eV in r²SCAN with spin–orbit coupling.", "Within 0.3 eV of their bottom, the conduction bands have minima at Γ (one valley).", "A null Seebeck coefficient at one doping is where the Fermi level would lie over 0.5 eV beyond the gap, which wasn't calculated."]}, "run_times": {"this_property": ["r²SCAN single point, 2 runs (3 atoms): 3 s (5×5×5 k-mesh) and 3 s (7×7×7 k-mesh) on 4 vCPUs (AMD EPYC).", "r²SCAN single point with band energies, 2 runs (3 atoms, 5×5×5 k-mesh): 4 s (bands at 6 k-points) and 5 s (bands at 33 k-points) on 4 vCPUs (AMD EPYC).", "r²SCAN+SOC single point with band energies, 5 runs (3 atoms, 5×5×5 k-mesh): from 5 s (bands at 10 k-points) to 14 s (bands at 61 k-points) on 4 vCPUs (AMD EPYC), summing to 39 s.", "Gaussian-process model of a hybrid's correction to the bands, 3 runs: 1 s each on 4 vCPUs (AMD EPYC), summing to 3 s.", "HSE06+SOC single point with band energies, 2 runs (3 atoms, 4×4×4 k-mesh, light settings): 22 s (bands at 20 k-points) and 23 s (bands at 28 k-points) on 16 vCPUs (AMD EPYC).", "BoltzTraP2, band interpolation and Boltzmann transport (3 atoms, 4 bands, 60 irreducible k-points): 5 s on 4 vCPUs (AMD EPYC).", "BoltzTraP2, band interpolation and search for valleys (3 atoms, 4 bands, 60 irreducible k-points): 3 s on 4 vCPUs (AMD EPYC).", "Together these used 16 vCPU-minutes."]}}